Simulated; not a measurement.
{"formula": "Sc2InAl", "space_group": "P4/mmm", "property": "orbital make-up of the electronic states", "method": {"name": "r²SCAN, with Löwdin's projections of the states", "program": "our DFT code", "known_error": "In our tests on 61 crystals, our DFT code and VASP agreed within 0.05 eV on a centre and 1 point on a share nine times in ten, but another choice of orbitals often changes a share by 10 to 60% of itself, and typically moves a centre by 0.1 eV, or by 0.3 for an early metal's d and 0.7 for a metal's p."}, "notes": ["Our DFT code projects the states on free atoms' orbitals, made orthogonal by Löwdin's method, and our own script averages over energy, so counts and shares are approximate.", "A shell's centre is the mean energy of the middle 80% of its filled states, over all its element's atoms, and its marks are the means around their 10% and 90% points. Its count includes its share of the bonds, so a formally empty shell has one too.", "Energies are from the Fermi level, and states are counted down to −17 eV. A shell may have gaps between its marks, so its centre is a mean and needn't be a level. Weight in a distant band can pull a mark far out, and the centre too.", "Densities of states are of both spins, and are converged to about 5%, except beside narrow peaks and in dips. Those at the Fermi level are averaged over about 0.1 eV, so beside a steep edge they take in its tail.", "The rest of the states lies in shells that aren't named, such as most elements' outer s, or in no orbital, as between the atoms. Most metals' empty p shells aren't projected on, so their neighbours' counts and shares take in part of that weight.", "The d shell of Sc is wide enough to take in part of the neighbours' states, so its weight in the filled states and at the Fermi level can be too high.", "These states are calculated without spin–orbit coupling, which would split In 5p.", "The remaining notes are on the crystal's structure and ground state.", "r²SCAN can give a metal moments that are too large, or that the real one lacks, and can choose the wrong order."], "values": {"filled_shells": {"Sc 3d": {"electrons_per_atom": 1.9, "centre_eV": -1.55, "lower_mark_eV": -4.5, "upper_mark_eV": -0.3}, "In 5s": {"electrons_per_atom": 1.1, "centre_eV": -5.98, "lower_mark_eV": -8.3, "upper_mark_eV": -2.8}, "In 5p": {"electrons_per_atom": 2.4, "centre_eV": -2.67, "lower_mark_eV": -6.5, "upper_mark_eV": -0.8}, "Al 3p": {"electrons_per_atom": 2.5, "centre_eV": -2.45, "lower_mark_eV": -5.7, "upper_mark_eV": -0.8}}, "states_at_the_fermi_level_per_eV_per_atom": 0.54, "mean_states_per_eV_per_atom_in_ranges_from_the_fermi_level": {"−1.5 to 0 eV": 0.61, "−0.3 to 0 eV": 0.45, "0 to 0.3 eV": 0.63, "0 to 1.5 eV": 0.74}, "shares_at_the_fermi_level_percent": {"Sc 3d": 75, "In 5p": 9, "Al 3p": 8, "In 5s": 1, "the rest": 8}, "states_at_the_fermi_level_per_eV_per_atom_of_its_element": {"Sc 3d": 0.81, "In 5s": 0.012, "In 5p": 0.2, "Al 3p": 0.17}}, "structure": {"cell": {"a": 3.121, "c": 8.545}, "sites": [["Sc", "2g", 0, 0, 0.2632], ["In", "1c", 0.5, 0.5, 0], ["Al", "1d", 0.5, 0.5, 0.5]], "relaxed_in": "r²SCAN", "starting_structure": "a calculated one from the Alexandria database"}, "ground_state": {"method": "r²SCAN", "program": "our DFT code", "energy_above_hull_meV_per_atom": 9, "magnetic_order": "antiferromagnetic"}, "notes_on_the_results": {"notes": ["Within 1.5 eV of the Fermi level the density of states, per eV and atom and averaged over about 0.1 eV, is highest (1.02) at +0.65 eV. Within 1.5 eV of the Fermi level it is lowest (0.43) at −0.20 eV."]}, "run_times": {"this_property": ["Our DFT code, r²SCAN single point with density of states (4 atoms, 484 k-points, 3,528-point k-mesh for the density of states, spin-polarised): 62 s on 4 vCPUs (AMD EPYC)."]}}